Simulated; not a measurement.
{"material": "Au(001) on NiSi₂(111) (fluorite structure)", "family": "metal films on silicides and a germanide", "design": {"metal": "Au(001)", "substrate": "NiSi2(111)"}, "interface": "Au(001) on NiSi₂(111) (fluorite structure)", "metal_structure": "fcc", "model": "A clean film on a clean face, at 0 K. It is strained to a common cell with at least six of its atoms to a layer, and never to a smaller one or a multiple of that, even where the two lattices match, so it usually meets the face at many different sites. The work of adhesion is the work to part them, or twice the metal's surface energy if that is less. The contact angle follows from it by the Young–Dupré equation.", "method": "r²SCAN+rVV10 with PAW at 450 eV, in the DFT code. The learned potential PET-MAD searched for the face's reconstruction and the film's placing, and DFT relaxed the lowest that it found, with the ceramic's lower half held and the film's outer layers rigid. There is no dipole correction. Each material's crystal and surface energy, and an insulator's band edges, were calculated once beforehand, and aren't among this design's timed runs.", "check_against_measurements": {"summary": "No measurement of wetting was found for these crystals, so the values are unchecked. On insulating oxides and halides, the same method's changes were 0.73 J/m² off, against 0.84 for predicting none.", "properties": {}}, "work_of_adhesion_J_per_m2": 2.42, "work_to_part_J_per_m2": 2.42, "work_to_part_before_sides_relax_J_per_m2": 2.67, "work_to_part_by_PET_MAD_J_per_m2": 2.03, "given_back_as_sides_relax_J_per_m2": {"film": 0.19, "ceramic": 0.06}, "contact_angle_degrees": 42, "metal_surface_energy_J_per_m2": 1.39, "ceramic_surface_energy_mean_of_both_faces_J_per_m2": 1.33, "first_layer_above_highest_ceramic_atom_angstrom": 1.93, "first_layer_to_nearest_ceramic_atom": {"Au–Si": {"least_angstrom": 2.35, "mean_angstrom": 2.45, "film_atoms": 12, "film_atoms_near_the_least": 12, "near_means_within_angstrom": 0.35}, "Au–Ni": {"least_angstrom": 2.64, "mean_angstrom": 3.05, "film_atoms": 12, "film_atoms_near_the_least": 6, "near_means_within_angstrom": 0.35}}, "in_the_top_angstrom_of_a_cell_of_the_bare_face": "1 Si and 1 Ni", "area_angstrom2": 100.1, "film_principal_strains": [0.0438, -0.0491], "angle_as_laid_between_film_shortest_in_plane_bond_and_face_shortest_repeat_degrees": 5.2, "k_mesh": [4, 2, 1], "crystals": ["NiSi₂ is indexed in Fm-3m, with a = 5.376 Å, as DFT relaxed it. It started from the Crystallography Open Database's entry 1537763, which PET-MAD relaxed first."], "structure_relaxed_by_PET_MAD": {"cell_angstrom": [[5.702, 3.292, 0.0], [-7.603, 13.169, 0.0], [0.0, 0.0, 27.054]], "elements": ["Si", "Si", "Si", "Si", "Si", "Si", "Si", "Si", "Ni", "Ni", "Ni", "Ni", "Ni", "Ni", "Ni", "Ni", "Si", "Si", "Si", "Si", "Si", "Si", "Si", "Si", "Si", "Si", "Si", "Si", "Si", "Si", "Si", "Si", "Ni", "Ni", "Ni", "Ni", "Ni", "Ni", "Ni", "Ni", "Si", "Si", "Si", "Si", "Si", "Si", "Si", "Si", "Si", "Si", "Si", "Si", "Si", "Si", "Si", "Si", "Ni", "Ni", "Ni", "Ni", "Ni", "Ni", "Ni", "Ni", "Si", "Si", "Si", "Si", "Si", "Si", "Si", "Si", "Au", "Au", "Au", "Au", "Au", "Au", "Au", "Au", "Au", "Au", "Au", "Au", "Au", "Au", "Au", "Au", "Au", "Au", "Au", "Au", "Au", "Au", "Au", "Au", "Au", "Au", "Au", "Au", "Au", "Au", "Au", "Au", "Au", "Au", "Au", "Au", "Au", "Au", "Au", "Au", "Au", "Au", "Au", "Au", "Au", "Au", "Au", "Au"], "positions_angstrom": [[-1.911, 12.066, 5.5], [-5.712, 12.066, 5.5], [-0.01, 8.774, 5.5], [-3.812, 8.774, 5.5], [1.891, 5.482, 5.5], [-1.911, 5.482, 5.5], [3.792, 2.19, 5.5], [-0.01, 2.19, 5.5], [-3.808, 10.971, 6.205], [-1.907, 14.263, 6.205], [-1.907, 7.679, 6.205], [-0.006, 10.971, 6.205], [-0.006, 4.387, 6.205], [1.894, 7.679, 6.205], [1.894, 1.094, 6.205], [3.795, 4.387, 6.205], [-0.006, 13.166, 6.907], [-3.808, 13.166, 6.907], [1.895, 9.874, 6.907], [-1.907, 9.874, 6.907], [3.796, 6.582, 6.907], [-0.006, 6.582, 6.907], [5.696, 3.289, 6.907], [1.895, 3.289, 6.907], [-3.804, 10.973, 8.491], [-1.903, 14.265, 8.491], [-1.903, 7.68, 8.491], [-0.002, 10.973, 8.491], [-0.002, 4.388, 8.491], [1.898, 7.68, 8.491], [-5.705, 14.265, 8.491], [3.799, 4.388, 8.491], [-5.702, 9.877, 9.264], [-3.802, 13.169, 9.264], [-3.802, 6.584, 9.264], [-1.901, 9.877, 9.264], [-1.901, 3.292, 9.264], [-0.0, 6.584, 9.264], [0.0, 0.0, 9.264], [1.901, 3.292, 9.264], [-1.897, 12.066, 10.026], [-5.712, 12.06, 10.024], [-0.003, 8.785, 10.031], [-3.801, 8.778, 10.012], [1.9, 5.49, 10.009], [-1.895, 5.492, 10.023], [-3.808, 15.356, 10.029], [0.001, 2.192, 10.066], [-0.004, 13.142, 11.609], [-3.816, 13.108, 11.614], [1.908, 9.87, 11.596], [-1.896, 9.877, 11.6], [3.839, 6.601, 11.651], [0.016, 6.626, 11.597], [5.682, 3.271, 11.646], [1.894, 3.28, 11.649], [-1.888, 12.043, 12.316], [-5.736, 12.024, 12.314], [-0.002, 8.814, 12.331], [-3.791, 8.754, 12.271], [1.91, 5.505, 12.261], [-1.873, 5.525, 12.299], [3.782, 2.146, 12.307], [0.011, 2.185, 12.404], [-3.804, 10.933, 13.068], [-1.956, 14.196, 13.117], [-1.918, 7.728, 13.169], [0.045, 10.974, 13.164], [0.026, 4.45, 13.152], [1.922, 7.72, 13.073], [1.926, 1.016, 13.136], [3.776, 4.373, 13.096], [4.846, 12.263, 15.019], [1.89, 11.819, 14.899], [-1.079, 11.852, 15.096], [1.858, 14.785, 15.361], [-0.939, 14.687, 15.208], [1.827, 17.721, 14.9], [-1.237, 17.46, 15.182], [1.573, 20.454, 15.402], [-1.734, 20.109, 15.414], [-5.882, 19.234, 14.863], [-3.088, 22.49, 14.863], [1.897, 8.875, 15.235], [0.916, 7.597, 17.39], [3.673, 10.725, 17.218], [0.768, 10.416, 17.293], [3.558, 13.461, 17.358], [0.56, 13.152, 17.348], [3.285, 16.252, 17.364], [0.315, 15.966, 17.418], [-2.641, 15.704, 17.363], [0.132, 18.71, 17.332], [-2.912, 18.504, 17.459], [-0.27, 21.436, 17.452], [-3.54, 21.178, 17.38], [5.282, 12.223, 19.503], [2.272, 11.948, 19.503], [-0.737, 11.674, 19.503], [1.956, 14.692, 19.503], [-1.054, 14.418, 19.503], [1.639, 17.435, 19.503], [-1.371, 17.161, 19.503], [1.322, 20.179, 19.503], [-1.688, 19.904, 19.503], [-4.697, 19.63, 19.503], [-2.005, 22.648, 19.503], [2.589, 9.205, 19.503], [1.243, 7.696, 21.554], [3.936, 10.714, 21.554], [0.926, 10.439, 21.554], [3.619, 13.457, 21.554], [0.609, 13.183, 21.554], [3.302, 16.201, 21.554], [0.292, 15.926, 21.554], [-2.717, 15.652, 21.554], [-0.024, 18.67, 21.554], [-3.034, 18.396, 21.554], [-0.341, 21.414, 21.554], [-3.351, 21.139, 21.554]]}, "structure_relaxed_by_DFT": {"cell_angstrom": [[5.702, 3.292, 0.0], [-7.603, 13.169, 0.0], [0.0, 0.0, 27.054]], "elements": ["Si", "Si", "Si", "Si", "Si", "Si", "Si", "Si", "Ni", "Ni", "Ni", "Ni", "Ni", "Ni", "Ni", "Ni", "Si", "Si", "Si", "Si", "Si", "Si", "Si", "Si", "Si", "Si", "Si", "Si", "Si", "Si", "Si", "Si", "Ni", "Ni", "Ni", "Ni", "Ni", "Ni", "Ni", "Ni", "Si", "Si", "Si", "Si", "Si", "Si", "Si", "Si", "Si", "Si", "Si", "Si", "Si", "Si", "Si", "Si", "Ni", "Ni", "Ni", "Ni", "Ni", "Ni", "Ni", "Ni", "Si", "Si", "Si", "Si", "Si", "Si", "Si", "Si", "Au", "Au", "Au", "Au", "Au", "Au", "Au", "Au", "Au", "Au", "Au", "Au", "Au", "Au", "Au", "Au", "Au", "Au", "Au", "Au", "Au", "Au", "Au", "Au", "Au", "Au", "Au", "Au", "Au", "Au", "Au", "Au", "Au", "Au", "Au", "Au", "Au", "Au", "Au", "Au", "Au", "Au", "Au", "Au", "Au", "Au", "Au", "Au"], "positions_angstrom": [[-1.911, 12.066, 5.5], [-5.712, 12.066, 5.5], [-0.01, 8.774, 5.5], [-3.812, 8.774, 5.5], [1.891, 5.482, 5.5], [-1.911, 5.482, 5.5], [3.792, 2.19, 5.5], [-0.01, 2.19, 5.5], [-3.808, 10.971, 6.205], [-1.907, 14.263, 6.205], [-1.907, 7.679, 6.205], [-0.006, 10.971, 6.205], [-0.006, 4.387, 6.205], [1.894, 7.679, 6.205], [1.894, 1.094, 6.205], [3.795, 4.387, 6.205], [-0.006, 13.166, 6.907], [-3.808, 13.166, 6.907], [1.895, 9.874, 6.907], [-1.907, 9.874, 6.907], [3.796, 6.582, 6.907], [-0.006, 6.582, 6.907], [5.696, 3.289, 6.907], [1.895, 3.289, 6.907], [-3.804, 10.973, 8.491], [-1.903, 14.265, 8.491], [-1.903, 7.68, 8.491], [-0.002, 10.973, 8.491], [-0.002, 4.388, 8.491], [1.898, 7.68, 8.491], [-5.705, 14.265, 8.491], [3.799, 4.388, 8.491], [-5.702, 9.877, 9.264], [-3.802, 13.169, 9.264], [-3.802, 6.584, 9.264], [-1.901, 9.877, 9.264], [-1.901, 3.292, 9.264], [0.0, 6.584, 9.264], [0.0, 0.0, 9.264], [1.901, 3.292, 9.264], [-1.896, 12.063, 10.043], [-5.714, 12.059, 10.038], [-0.005, 8.786, 10.045], [-3.801, 8.776, 10.03], [1.901, 5.491, 10.028], [-1.896, 5.496, 10.042], [-3.809, 15.356, 10.056], [0.004, 2.193, 10.084], [-0.012, 13.132, 11.606], [-3.824, 13.112, 11.623], [1.908, 9.877, 11.598], [-1.9, 9.87, 11.598], [3.831, 6.607, 11.65], [0.009, 6.62, 11.594], [5.673, 3.263, 11.653], [1.893, 3.278, 11.652], [-1.892, 12.038, 12.322], [-5.744, 12.02, 12.306], [-0.004, 8.804, 12.321], [-3.798, 8.761, 12.28], [1.909, 5.504, 12.278], [-1.878, 5.532, 12.313], [3.765, 2.146, 12.335], [0.007, 2.179, 12.39], [-3.819, 10.932, 13.048], [-1.966, 14.195, 13.103], [-1.921, 7.735, 13.182], [0.046, 10.957, 13.157], [0.016, 4.434, 13.106], [1.911, 7.718, 13.06], [1.914, 1.005, 13.162], [3.782, 4.384, 13.085], [4.947, 12.274, 15.003], [1.95, 11.825, 14.912], [-1.014, 11.826, 15.129], [1.912, 14.73, 15.338], [-0.911, 14.619, 15.193], [1.824, 17.63, 14.948], [-1.285, 17.369, 15.204], [1.502, 20.356, 15.36], [-1.698, 20.043, 15.335], [-5.786, 19.284, 14.9], [-2.941, 22.51, 14.871], [2.033, 8.931, 15.205], [0.986, 7.616, 17.307], [3.759, 10.734, 17.154], [0.838, 10.425, 17.254], [3.596, 13.457, 17.294], [0.556, 13.148, 17.265], [3.262, 16.255, 17.302], [0.318, 15.972, 17.334], [-2.639, 15.703, 17.285], [0.102, 18.709, 17.26], [-2.982, 18.484, 17.367], [-0.347, 21.408, 17.391], [-3.539, 21.157, 17.289], [5.263, 12.235, 19.365], [2.254, 11.961, 19.365], [-0.756, 11.687, 19.365], [1.937, 14.705, 19.365], [-1.073, 14.43, 19.365], [1.62, 17.448, 19.365], [-1.39, 17.174, 19.365], [1.303, 20.192, 19.365], [-1.706, 19.917, 19.365], [-4.716, 19.643, 19.365], [-2.023, 22.661, 19.365], [2.57, 9.218, 19.365], [1.224, 7.708, 21.415], [3.917, 10.726, 21.415], [0.907, 10.452, 21.415], [3.6, 13.47, 21.415], [0.59, 13.196, 21.415], [3.283, 16.214, 21.415], [0.274, 15.939, 21.415], [-2.736, 15.665, 21.415], [-0.043, 18.683, 21.415], [-3.053, 18.408, 21.415], [-0.36, 21.426, 21.415], [-3.369, 21.152, 21.415]]}, "run_times": ["search of a film's placings with PET-MAD (120 atoms): 110 s on 16 vCPUs (AMD EPYC).", "r²SCAN+rVV10 relaxation of a slab, 5 runs (48 to 120 atoms): 55 to 541 s each on 16 vCPUs (AMD EPYC)."]}